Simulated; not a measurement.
{"fragment": "CH2NC(CH3)NC", "formula": "C4H5N2", "face": "Ru(10-15)", "about": "Part of a network of reactions for the thermal atomic layer deposition of Ru on itself. The slab was cut from the crystal at rev-vdW-DF2's lattice (a = 2.711, c = 4.276 Å), and is 7.2 Å thick, with its lowest 50% of atoms held. It has narrow (0001) terraces, between steps of both close-packed sorts. In rev-vdW-DF2's tests of this slab with Cl, CO and an adatom, a finer k-mesh than the energies' moved an energy of adsorption by up to 0.01 eV (0.6%), a wider cell (where the site was the same) by 0.01 eV (0.6%), and more held layers by 0.13 eV (7.0%), where the percentages are of those energies' mean size.", "method": "Plane-wave PAW DFT. rev-vdW-DF2 made the structures and vibrations, from starts that learned potentials proposed, and r²SCAN+rVV10, optB88-vdW and RPBE are single points on those structures. optB88-vdW is close kin to rev-vdW-DF2, so their agreement shows little, and RPBE has no dispersion, so it binds large fragments too weakly. A star marks what is adsorbed. Each fragment is alone in its cell on a clean face, where a film that grows is crowded and rough. Energies are electronic, with no zero-point energy unless they say so. The slab is Ru80, with its lowest 40 atoms held, in a cell of 1.35 nm² by 25 Å, with a dipole correction. Its k-mesh is 2×2 shifted for structures and 3×3 for energies, which are extrapolated from a Gaussian smearing of 0.2 eV. Each energy had a search for lower electronic states. rev-vdW-DF2's also tested for a magnet, and the other methods have spin only where it found one. Free molecules and solids were relaxed in rev-vdW-DF2 too, in cells and meshes of their own, and each method has one cutoff for them and the slab. Atoms count as bonded within 1.22 times the sum of their covalent radii plus 0.1 Å, and hollows of different stacking aren't told apart. Wavenumbers are with the slab held still, so by the reduced mass the stretch of a bond to one of its atoms is too low, by up to about half where that atom is much the lighter.", "search": "The learned potential PET-MAD relaxed 112 starts, which were made by docking it at random sites. It then tried 96 changes to the lowest. Another learned potential relaxed 144 more starts. DFT relaxed 5 of the proposed structures.", "known_errors": ["Against 9 binding energies of H, O and small molecules on Ru, Rh and Ir, derived from measurements, the mean absolute error was 0.33 eV (29% of the mean size) in rev-vdW-DF2, 0.49 (43%) in r²SCAN+rVV10, 0.33 (29%) in optB88-vdW and 0.29 (25%) in RPBE. In rev-vdW-DF2, all of them were too strong. RPBE's error is mostly that of NH₃ and two alkanes, which it binds too weakly or not at all. In rev-vdW-DF2, 7 differences between them of over 0.2 eV (0.61 on average) were 25% off, and 100% had the right sign. So rev-vdW-DF2 missed our pass mark (0.2 eV and 25%, with differences under 50% off and 85% right in sign). Trends between faces are barely tested. No measured case had a halogen, a precursor or a large ligand, or was on Mo or a compound.", "A random 75 early fragments were searched again, about three times as hard and from another seed. In rev-vdW-DF2 that found a state over 0.1 eV lower (3% of a mean formation energy) in 6 of them, by at most 0.8 eV. The larger ones among them had had about 50 to 65 starts on PET-MAD, where later ones have 112."], "formation_energy_eV": {"reaction": "4 CH4(g) + 2 NH3(g) → CH2NC(CH3)NC* + 8.5 H2(g)", "rev-vdW-DF2": 3.4, "r²SCAN+rVV10": 3.93, "optB88-vdW": 3.44, "RPBE": 5.67, "range": "2.27 eV, 55% of their mean size (0.53 eV without RPBE)", "signs": "agree"}, "in_rev-vdW-DF2": {"bonded": "C to 4 Ru; N to 1 Ru (×2); C to 1 Ru", "bonds_to_the_slab_Å": {"C1–Ru(s)": [2.08, 2.16, 2.17, 2.19], "N2–Ru(s)": [2.3], "N8–Ru(s)": [2.03], "C9–Ru(s)": [2.15]}, "own_bonds_Å": {"C1–N2": 1.39, "N2–C3": 1.36, "C3–C4": 1.49, "C3–N8": 1.35, "N8–C9": 1.42}, "bader_charge_e": -1.0, "bader_charges_e": {"C1": -0.13, "N2": -1.08, "C3": 0.94, "C4": 0.02, "N8": -1.09, "C9": 0.18}, "work_function_eV": {"clean": 4.87, "with_it": 4.48}, "d_band_centre_of_the_bonded_atoms_when_clean_eV": -1.43, "largest_move_of_a_slab_atom_Å": 0.13, "wavenumbers_cm-1": "91 131 142 176 212 270 290 305 414 436 447 518 554 606 690 827 947 957 999 1082 1123 1135 1282 1344 1373 1393 1414 1424 2904 2918 2983 3003 3044", "poses_and_their_eV_above_it_on_the_structures_mesh": [["C to 4 Ru; N to 1 Ru (×2); C to 1 Ru", 0.0], ["C to 3 Ru; N to 2 Ru; C to 1 Ru", 0.29], ["C to 3 Ru; N to 1 Ru; C to 1 Ru", 0.3], ["C to 3 Ru; N to 1 Ru; C to 1 Ru (×2); N to 2 Ru", 0.34], ["C to 2 Ru; N to 1 Ru; C to 1 Ru", 0.45]], "structure_Å": "C1 0.00 0.00 0.02; N2 -1.06 0.31 0.87; C3 -0.87 1.41 1.62; C4 -1.93 1.88 2.57; H5 -1.49 2.16 3.54; H6 -2.67 1.09 2.71; H7 -2.45 2.77 2.17; N8 0.29 2.08 1.47; C9 0.47 3.46 1.74; H10 1.29 3.67 2.44; H11 -0.45 4.01 1.99; Ru(s) -0.64 1.33 -1.57; Ru(s) -0.35 -1.40 -1.49; Ru(s) 1.50 1.55 -0.07; Ru(s) 1.86 -1.15 -0.13; Ru(s) -2.71 -0.24 -0.64; Ru(s) 1.34 4.20 -0.09"}, "run_times": ["a search for a fragment's poses with the learned potential PET-MAD (91 atoms): 733 s on 16 vCPUs (AMD EPYC).", "relaxations with a learned potential, and not DFT (91 atoms): 29 s on one shared H100.", "rev-vdW-DF2 relaxation of a slab, 6 runs (80 to 91 atoms): 45 to 359 s each on 16 vCPUs (AMD EPYC, Intel Xeon).", "rev-vdW-DF2 single point on a slab, with a search for lower electronic states, 3 runs (80 to 91 atoms): 31 to 439 s each on 16 vCPUs (AMD EPYC).", "r²SCAN+rVV10 single point on a slab, with a search for lower electronic states, 2 runs (80 to 91 atoms): 170 to 211 s each on 16 vCPUs (AMD EPYC).", "optB88-vdW single point on a slab, with a search for lower electronic states, 2 runs (80 to 91 atoms): 45 to 86 s each on 16 vCPUs (AMD EPYC).", "RPBE single point on a slab, with a search for lower electronic states, 2 runs (80 to 91 atoms): 39 to 60 s each on 16 vCPUs (AMD EPYC).", "rev-vdW-DF2 force constants of an adsorbate by finite differences in the DFT code, 2 runs (91 atoms): 715 to 1,746 s each on 16 vCPUs (AMD EPYC)."]}